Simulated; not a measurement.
{"formula": "Ba2ScCl7", "space_group": "P2_1/c", "property": "band gap", "method": {"name": "HSE06, without phonons or spin–orbit coupling, but for the values that name the coupling", "program": "dft"}, "values": {"band_gap_eV": 5.13, "gap_type": "direct", "valence_top_at": "Γ", "conduction_bottom_at": "Γ", "least_direct_gap_eV": 5.13, "band_gap_with_spin_orbit_eV": 5.12}, "structure": {"cell": {"a": 6.865, "b": 13.419, "c": 11.985, "beta": 95.67}, "sites": [["Ba", "4e", 0.2381, 0.1621, 0.0093], ["Ba", "4e", 0.2394, 0.5748, 0.1319], ["Sc", "4e", 0.2971, 0.6313, 0.7041], ["Cl", "4e", 0.0291, 0.7438, 0.7357], ["Cl", "4e", 0.0397, 0.5002, 0.6545], ["Cl", "4e", 0.1275, 0.1237, 0.5224], ["Cl", "4e", 0.2721, 0.6949, 0.5077], ["Cl", "4e", 0.3753, 0.563, 0.8901], ["Cl", "4e", 0.4574, 0.0098, 0.8585], ["Cl", "4e", 0.4527, 0.2335, 0.2586]], "relaxed_in": "r²SCAN+rVV10", "starting_structure": "a calculated one from the Materials Project"}, "ground_state": {"method": "r²SCAN+rVV10", "program": "dft", "energy_above_hull_meV_per_atom": 8, "band_gap_eV": 4.01, "magnetic_order": "none"}, "notes_on_the_results": {"notes": ["The gap with spin–orbit coupling is HSE06's, less the 0.01 eV that the coupling takes from the gap in r²SCAN on this structure."], "on_the_method": {"known_error": "In our tests on ten ionic halides to which it gave 4 to 6 eV, HSE06 was 1.1 to 2.6 eV narrower than the measured band gap."}}, "run_times": {"this_property": ["HSE06 single point with band energies (40 atoms, 6 k-points, bands at 7 k-points): 39 s on 32 vCPUs (Intel Xeon).", "r²SCAN single point, 2 runs (40 atoms): 8 s (12 k-points) and 23 s (54 k-points) on 16 vCPUs.", "r²SCAN single point with band energies, 2 runs (40 atoms, 12 k-points): 12 s (bands at 5 k-points) and 28 s (bands at 32 k-points) on 16 vCPUs (AMD EPYC).", "r²SCAN+SOC single point with band energies (40 atoms, 12 k-points, with a search for the band edges over many further k-points): 52 s on 16 vCPUs (AMD EPYC).", "Together these used 54 vCPU-minutes.", "Of these, the runs added for a study of the band edges with spin–orbit coupling (methods run: r²SCAN, r²SCAN+SOC) used 33 vCPU-minutes.", "A calculation may also rest on runs that weren't added for it."]}}